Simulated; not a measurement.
{"formula": "CsRbHgCl4", "space_group": "P2_1/m", "property": "orbital make-up of the electronic states", "method": {"name": "r²SCAN+rVV10, with Löwdin's projections of the states", "program": "our DFT code", "known_error": "In our tests on 61 crystals, our DFT code and VASP agreed within 0.05 eV on a centre and 1 point on a share nine times in ten, but another choice of orbitals often changes a share by 10 to 60% of itself, and typically moves a centre by 0.1 eV, or by 0.3 for an early metal's d and 0.7 for a metal's p."}, "notes": ["Our DFT code projects the states on free atoms' orbitals, made orthogonal by Löwdin's method, and our own script averages over energy, so counts and shares are approximate.", "A shell's centre is the mean energy of the middle 80% of its filled states, over all its element's atoms, and its marks are the means around their 10% and 90% points. Its count includes its share of the bonds, so a formally empty shell has one too.", "Energies are from the valence-band top, and states are counted down to −17 eV. A shell may have gaps between its marks, so its centre is a mean and needn't be a level. Weight in a distant band can pull a mark far out, and the centre too.", "The shares of the highest filled and the lowest empty state are means over any states that are degenerate with them. Those within 0.3 eV can differ, since a flatter band nearby can outweigh that state.", "The empty d shell of Cs isn't projected on, so the other atoms' shares take in part of that weight.", "These states are calculated without spin–orbit coupling, which would split Cs 5p, Hg 5d and Rb 4p.", "The remaining notes are on the crystal's structure and ground state.", "The gap of a halide in r²SCAN+rVV10 is typically 25 to 35% too narrow, by our tests."], "caution": "Some of these results are doubtful; see the notes after them.", "structure": {"cell": {"a": 6.684, "b": 7.315, "c": 10.085, "beta": 112.52}, "sites": [["Cs", "2e", 0.1622, 0.25, 0.4], ["Rb", "2e", 0.3132, 0.25, 0.9742], ["Hg", "2e", 0.6772, 0.25, 0.769], ["Cl", "2e", 0.9349, 0.25, 0.6507], ["Cl", "2e", 0.862, 0.25, 0.0432], ["Cl", "4f", 0.5652, 0.0213, 0.28]], "relaxed_in": "r²SCAN+rVV10", "starting_structure": "a calculated one from the Alexandria database"}, "values": {"filled_shells": {"Cs 5p": {"electrons_per_atom": 6.0, "centre_eV": -6.42, "lower_mark_eV": -6.5, "upper_mark_eV": -6.1}, "Rb 4p": {"electrons_per_atom": 6.0, "centre_eV": -9.0, "lower_mark_eV": -9.1, "upper_mark_eV": -8.9}, "Hg 5d": {"electrons_per_atom": 10.0, "centre_eV": -5.34, "lower_mark_eV": -5.6, "upper_mark_eV": -3.2}, "Cl 3p": {"electrons_per_atom": 5.7, "centre_eV": -1.28, "lower_mark_eV": -3.4, "upper_mark_eV": -0.5}}, "shares_within_0.3_eV_of_the_valence_band_top_percent": {"Cl 3p": 90, "Hg 5d": 8, "the rest": 2}, "shares_within_0.3_eV_of_the_conduction_band_bottom_percent": {"Cl 3p": 29, "the rest": 71}, "shares_of_the_highest_filled_state_percent": {"Cl 3p": 91, "Hg 5d": 8, "the rest": 1}, "shares_of_the_lowest_empty_state_percent": {"Cl 3p": 25, "the rest": 75}}, "ground_state": {"method": "r²SCAN+rVV10", "program": "our DFT code", "energy_above_hull_meV_per_atom": 28, "magnetic_order": "none"}, "notes_on_the_results": {"notes": ["The highest energy at which Cs 5p holds most of the states is −6.32 eV, and the next band begins 0.75 eV above that. The highest energy at which Rb 4p holds most of the states is −8.92 eV, and the next band begins 2.35 eV above that.", "The rest of the states lies in shells that aren't named, such as most elements' outer s, or in no orbital, as between the atoms. At the conduction-band bottom it is so large that the named shells are a poor description. Most metals' empty p shells aren't projected on, so their neighbours' counts and shares take in part of that weight.", "The remaining notes are on the crystal's structure and ground state.", "The crystal's relaxation moved far from the starting structure."]}, "run_times": {"this_property": ["Our DFT code, r²SCAN+rVV10 single point with density of states (14 atoms, 48 k-points, 432-point k-mesh for the density of states): 57 s on 16 vCPUs (Intel Xeon)."]}}